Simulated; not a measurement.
{"formula": "InTe", "space_group": "R-3m", "property": "one free layer's structure and bands, and the energy to peel it off the crystal", "method": {"name": "r²SCAN+rVV10, with HSE06 for the gap that is marked so", "program": "dft", "known_error": "In our tests its exfoliation energies lay within the wide scatter of measurements for three crystals and 35% under the one measurement for a fourth, the gaps of 11 monolayers were on average a fifth narrower than tunnelling spectra give on a substrate (which itself narrows them), and the ionisation energies of three dichalcogenides were within 0.15 eV of the usual values on a substrate, so that with the narrow gaps their affinities came out 0.4 to 0.6 eV too large, while wide-gap BN's ionisation energy was 1.5 eV too small. Those tests were all without HSE06."}, "notes": ["The layer's other figures leave out spin–orbit coupling.", "The shortest contact between the crystal's layers is Te–Te.", "The layer was relaxed with about 14 Å of vacuum between its images, keeping its symmetry, and wasn't tested for distortions or unstable vibrations. Its cell is converged to about 0.3% by its stress, with any steps made between relaxations in fixed cells.", "The space group and the ground state are the bulk crystal's, as are the sizes of the errors in the later notes, though their warnings about the method hold for the layer too.", "The remaining notes are on the crystal's structure and ground state.", "Without spin–orbit coupling, a narrow gap in r²SCAN+rVV10 of a compound of Sb, Te, Hg or Tl can be too wide as well as too narrow."], "caution": "Some of these results are doubtful; see the notes after them.", "structure": {"free_layer": {"layer_group_in_its_standard_setting": "p-3m1", "cell": {"a": 4.309, "b": 4.309, "gamma": 120.0}, "columns": ["element", "x", "y", "height_Å"], "atoms": [["In", 0.0, 0.0, -1.387], ["In", 0.0, 0.0, 1.387], ["Te", 0.3333, 0.6667, -2.768], ["Te", 0.6667, 0.3333, 2.768]], "relaxed_in": "r²SCAN+rVV10"}, "bulk_crystal": {"cell": {"a": 4.317, "c": 26.71}, "sites": [["In", "6c", 0, 0, 0.052], ["Te", "6c", 0, 0, 0.2298]], "relaxed_in": "r²SCAN+rVV10", "starting_structure": "a calculated one from the Alexandria database"}}, "values": {"exfoliation_energy_meV_per_Å2": 14.8, "exfoliation_energy_meV_per_atom": 60, "layer_band_gap_eV": 1.92, "layer_gap_is_direct": null, "layer_least_direct_gap_eV": 1.96, "layer_least_direct_gap_at": "Γ", "layer_band_gap_hse06_eV": 2.23, "layer_band_gap_with_spin_orbit_eV": 1.79, "layer_ionisation_energy_eV": 5.68, "layer_electron_affinity_eV": 3.75, "layer_magnetic_order": "none", "layer_thickness_between_outermost_nuclei_Å": 5.54, "layer_strain_when_freed_percent": -0.2, "layer_spacing_in_the_crystal_Å": 8.9, "shortest_contact_between_layers_Å": 4.19}, "ground_state": {"method": "r²SCAN+rVV10", "program": "dft", "energy_above_hull_meV_per_atom": 0, "magnetic_order": "none"}, "notes_on_the_results": {"notes": ["The layer's gap comes out indirect, with its valence top at a point 0.2 of the way from Γ to K and its conduction bottom at Γ, but by under 0.1 eV, too little for the method to settle.", "In HSE06, by the DFT code, at the same positions and without spin–orbit coupling, the layer's gap is 2.23 eV, direct or nearly so. The crystal's gap in HSE06 is 0.96 eV.", "In the DFT code's r²SCAN+rVV10, the layer's gap is 1.79 eV with spin–orbit coupling and 1.92 eV without."]}, "run_times": {"this_property": ["r²SCAN+rVV10 single point, 7 runs (4 atoms): from 6 s (36 k-points, cell with vacuum) to 14 s (245 k-points) on 4 vCPUs (AMD EPYC), summing to 55 s.", "r²SCAN+rVV10 relaxation in a fixed cell, 3 runs (4 atoms, 49 k-points, cell with vacuum): from 7 s (2 steps) to 9 s (4 steps) on 4 vCPUs (AMD EPYC), summing to 25 s.", "r²SCAN+rVV10 single point with band energies, 4 runs (4 atoms, 36 k-points, cell with vacuum): from 8 s (bands at 31 k-points) to 16 s (bands at 51 k-points) on 4 vCPUs (AMD EPYC), summing to 43 s.", "HSE06 single point with band energies, 2 runs (4 atoms): 11 s (100 k-points, bands at 2 k-points) and 15 s (36 k-points, bands at 4 k-points, cell with vacuum) on 16 vCPUs (AMD EPYC).", "r²SCAN+rVV10+SOC single point with band energies (4 atoms, 25 k-points, bands at 11 k-points, cell with vacuum): 12 s on 4 vCPUs (AMD EPYC).", "r²SCAN+rVV10+SOC single point with band energies (4 atoms, 25 k-points, with a search for the band edges over many further k-points, cell with vacuum): 6 s on 16 vCPUs (AMD EPYC).", "Together these used 18 vCPU-minutes."]}}